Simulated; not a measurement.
{"formula": "Rb2KAgCl4", "space_group": "Cmcm", "property": "effective masses", "method": {"name": "r²SCAN+rVV10 without spin–orbit coupling or phonons, as the bare bands' conductivity masses, averaged over each edge's carriers at 300 K", "program": "The DFT code and BoltzTraP2 26.3.1", "known_error": "We have no test on bands as narrow as its holes', whose masses depend strongly on the functional, and whose real carriers often hop as small polarons, while in our tests the electrons' masses of 12 semiconductors were 8% off HSE06's."}, "notes": ["A carrier's mass is the harmonic mean over directions.", "The distance to the next band is the least at one k-point, among the states within 0.1 eV of the edge.", "Values are capped at 50 mₑ. A heavier mass is only rough, and the interpolation's noise can make it far too light.", "The remaining notes are on the crystal's structure and ground state.", "r²SCAN+rVV10 puts Cu's and Ag's filled d levels too high, so such a compound's gap is typically 1 to 2 eV too narrow, and can close."], "structure": {"cell": {"a": 4.398, "b": 14.451, "c": 15.841}, "sites": [["Rb", "8f", 0, 0.3616, 0.056], ["K", "4c", 0, 0.1124, 0.25], ["Ag", "4c", 0, 0.8446, 0.25], ["Cl", "4a", 0, 0, 0], ["Cl", "4c", 0, 0.4431, 0.25], ["Cl", "8f", 0, 0.2822, 0.6347]], "relaxed_in": "r²SCAN+rVV10", "starting_structure": "a calculated one from the Alexandria database"}, "values": {"electron_mass_mₑ": 0.54, "electron_masses_by_direction_mₑ": {"along a": 0.42, "along c": 0.62, "along b": 0.63}, "electron_density_of_states_mass_mₑ": 0.53, "effective_density_of_conduction_states_at_300_K_per_cm3": 9.8e+18, "conduction_bottom_at": "Γ", "distance_to_the_next_conduction_band_eV": 0.25, "hole_mass_mₑ": 7.4, "hole_masses_by_direction_mₑ": {"along a": 4.0, "along c": 7.3, "along b": "over 50"}, "hole_density_of_states_mass_mₑ": 8.7, "effective_density_of_valence_states_at_300_K_per_cm3": 6.5e+20, "valence_top_at": "Γ", "distance_to_the_next_valence_band_eV": 0.0}, "ground_state": {"method": "r²SCAN+rVV10", "program": "dft", "energy_above_hull_meV_per_atom": 61, "magnetic_order": "none"}, "notes_on_the_results": {"notes": ["Holes, whose edge lies at Γ: 4.04 mₑ along a, 7.31 along c and 52 along b, with a harmonic mean of 7.44. Their density-of-states mass, with all bands and valleys, is 8.75 mₑ. At the edge's own wavevector, the next band lies 0.05 eV lower. Among the states within 0.1 eV of the edge, that vertical distance falls to zero."]}, "run_times": {"this_property": ["r²SCAN+rVV10 single point with band energies, 6 runs (16 atoms, 24 k-points): from 13 s (bands at 122 k-points) to 40 s (bands at 320 k-points) on 16 vCPUs (Intel Xeon), summing to 2.6 min.", "r²SCAN+rVV10 single point with band energies (16 atoms, 24 k-points, bands at 1 k-point): 16 s on 4 vCPUs (Intel Xeon).", "BoltzTraP2, band interpolation and Boltzmann transport (16 atoms, 10 bands, 308 irreducible k-points): 23 s on 4 vCPUs (AMD EPYC).", "Together these used 44 vCPU-minutes."]}}